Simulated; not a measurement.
{"formula": "GaBr3", "space_group": "P2_1/c", "property": "relaxed structure and ground state", "method": {"name": "PBEsol", "program": "VASP 6.6.1", "in_general": "The crystal is relaxed with density functional theory in VASP, a plane-wave PAW code, using PBEsol, a GGA functional, with spin. DFT starts from a learned potential's guess (PET-MAD or PET-OMat) where that lies near the starting structure, and from the starting structure too where the guess goes far. A few collinear magnetic orders are tried wherever a moment survives, and the relaxation keeps the starting symmetry unless such an order lowers it. All this is at 0 K, for perfectly ordered crystals, without zero-point energy, spin–orbit coupling, a Hubbard U or long-range dispersion forces. VASP gives the energies, forces and stresses, and our own optimiser moves the atoms and the cell, with the stress corrected for the finite cutoff."}, "values": {"volume_Å3_per_atom": 34.22, "density_g_per_cm3": 3.75, "formation_energy_eV_per_atom": -0.777, "band_gap_eV": 3.21, "least_direct_gap_eV": 3.21, "magnetic_order": "none"}, "structure": {"cell": {"a": 8.989, "b": 5.79, "c": 11.035, "beta": 107.6}, "sites": [["Ga", "4e", 0.1974, 0.0038, 0.0485], ["Br", "4e", 0.0018, 0.7194, 0.3861], ["Br", "4e", 0.3231, 0.2541, 0.4502], ["Br", "4e", 0.3281, 0.7337, 0.7094]], "relaxed_in": "PBEsol", "starting_structure": "a measured one from the Crystallography Open Database", "before_relaxation": {"space_group": "P2_1/c", "cell": {"a": 8.874, "b": 5.637, "c": 11.006, "beta": 107.81}, "sites": [["Ga", "4e", 0.2005, 0.0022, 0.0496], ["Br", "4e", 0.0014, 0.7233, 0.385], ["Br", "4e", 0.3276, 0.2485, 0.4531], ["Br", "4e", 0.3297, 0.7439, 0.7096]]}}, "measured": ["Measured at an unlisted temperature: a = 8.874 Å, b = 5.637 Å, c = 11.006 Å and β = 107.81° (Zeitschrift für Kristallographie 219, 88, 2004; COD 8103998). The relaxed volume is 4.4% larger. In the measured cell, the relaxed fractional coordinates put every atom within 0.06 Å of its measured place."], "notes_on_the_results": {"notes": ["Relaxed GaBr₃: space group P2_1/c, 16 atoms in the primitive cell, 34.22 Å³ per atom, 3.75 g/cm³", "Neighbours: Ga has 4 Br (2 at 2.27 and 2 at 2.46 Å) [GaBr₄ tetrahedron, angles 93 to 122°]. Br1 has 2 Ga at 2.46 Å (87° apart). Br2 has 1 Ga at 2.27 Å. Br3 has 1 Ga at 2.27 Å. The shortest Ga–Ga distance is 3.38 Å.", "The strongest bonds, judged by their lengths, form separate Ga₂Br₆ groups, and the shortest contact between those is Br–Br at 3.89 Å.", "Formation energy: −0.777 eV per atom, from α-Ga (space group Cmce) and solid Br₂ (space group Cmce).", "Magnetism: no moments survive from a start with parallel spins.", "Band gap (PBEsol): 3.21 eV, direct, at Γ. The valence bands are as high at a point near k = (0.38, 0.37, 0.33), to within 0.01 eV. Here k is in the reciprocal axes of the conventional cell."]}, "run_times": {"this_calculation": ["VASP, PBEsol single point (16 atoms, 12 k-points, spin-polarised, light settings): 43 s on 32 vCPUs (AMD EPYC).", "The learned potential PET-OMat, finite-difference Hessian to precondition DFT's relaxation, 2 runs (16 atoms): 9 to 12 s each on 4 vCPUs (AMD EPYC).", "VASP, PBEsol relaxation, 2 runs (16 atoms, 5 steps): 1.9 min (12 k-points) and 4.0 min (36 k-points) on 32 vCPUs (AMD EPYC).", "VASP, PBEsol single point with band energies (16 atoms, 24 k-points, bands at 119 k-points): 2.6 min on 32 vCPUs (Intel Xeon).", "Together these used 4.9 vCPU-hours."]}}